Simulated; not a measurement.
{"formula": "Na2LiInSb2", "space_group": "Ibam", "property": "Bader charges", "method": {"name": "r²SCAN+rVV10, with Bader's analysis of the density", "program": "our DFT code", "known_error": "In our tests on over 100 crystals, our DFT code's and VASP's mean charges of an element differed by 0.01 e in the median, and by about 0.3 e at most, in perchlorates, where our DFT code's match a calculation with all the electrons."}, "notes": ["A Bader charge is not an oxidation state: in a salt it's usually smaller, and in an alloy it also counts how the atoms share the space.", "Our own script averages the atoms' charges, and gives any maximum of the density on a bond between two like atoms of a non-metal or metalloid to those atoms.", "The values leave out spin–orbit coupling.", "The remaining notes are on the crystal's structure and ground state.", "With spin–orbit coupling a gap in r²SCAN+rVV10 is usually too narrow, so it needn't be nearer the real one than the gap without."], "caution": "The crystal's structure or ground state is in some doubt; see the notes after the results.", "values": {"mean_charges_e": {"Na": 0.83, "Li": 0.86, "In": 0.31, "Sb": -1.42}, "mean_basin_volumes_Å3": {"Na": 11.1, "Li": 4.0, "In": 25.5, "Sb": 54.7}}, "structure": {"cell": {"a": 6.256, "b": 15.087, "c": 6.82}, "sites": [["Na", "8j", 0.2511, 0.3249, 0], ["Li", "4a", 0, 0, 0.25], ["In", "4b", 0.5, 0, 0.25], ["Sb", "8j", 0.2494, 0.1147, 0]], "relaxed_in": "r²SCAN+rVV10", "starting_structure": "a calculated one from the Alexandria database"}, "ground_state": {"method": "r²SCAN+rVV10", "program": "our DFT code", "energy_above_hull_meV_per_atom": 0, "magnetic_order": "none"}, "notes_on_the_results": {"notes": ["The remaining notes are on the crystal's structure and ground state.", "In r²SCAN+rVV10, a gap as narrow as this crystal's is often half the real one, or less."]}, "run_times": {"this_property": ["Our DFT code, r²SCAN+rVV10 single point with Bader charges (12 atoms, 120 k-points): 44 s on 4 vCPUs (Intel Xeon)."]}}